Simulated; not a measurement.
{"material": "amorphous Si₉₅Y₅ oxynitride with 70% N", "family": "silicate glasses and oxynitrides", "design": {"base": "Si", "second": "Y", "second_percent": 5, "third": null, "third_percent": 0, "fourth": null, "fourth_percent": 0, "nitrogen": 70}, "nominal_atomic_percent": {"N": 41.58, "O": 17.82, "Si": 38.57, "Y": 2.03}, "method": "One cell of this glass, which learned potentials quenched from the melt and DFT then relaxed. One cell's values scatter about the glass's. Springs kept the hot anions from pairing. So fast a quench leaves more disorder than a real glass has, and the composition may really crystallise or unmix. VASP then calculated the cells in r²SCAN+rVV10 at one k-point, without spin. A cell counts as relaxed if no force is over 0.15 eV/Å. A learned potential proposes how the ions follow a strain or a field, and directions in which it slides are pinned. That can leave one cell's modulus a fifth too high. The moduli are Voigt's averages, an upper bound. Neighbours are counted within 1.32 times the cation's usual distance to its three nearest anions, and their means are over the cations. The mean bond length averages each kind of bond's median. The formation energy is from the elements' crystals and molecules, whose runs had their own cutoff and k-meshes, with no correction. The electrons' responses are plain r²SCAN's. The spectrum is of independent electrons on a finer mesh, with the empty bands raised by HSE06's shift. Tauc's line is fitted where α is 30,000 to 200,000 per cm, and no gap is given where it ends well below the cells' lowest transitions. The index is at 633 nm, from ε∞ in a finite field, with that spectrum's dispersion.", "check_against_measurements": {"summary": "Against measurements on dense films and bulk glasses of oxides and oxynitrides, this method's mean error, and its root-mean-square error in a change, were: density 1% low and 5% (45 cases); Young's modulus 18% low and 21% (29 cases); index 1% high and 3% (34 cases); dielectric constant κ 3% low and 37% (76 cases); Tauc gap 13% low and 23% (31 cases, and 1 with no value). Over amorphous materials of all sorts, they were 1% high and 2% for 50 bond lengths, and 1% high and 13% for 53 coordination numbers. No formation energy or thermal conductivity was compared.", "properties": {"density": {"bar": "met", "least_change_taken_as_resolved": "12%"}, "Young's modulus": {"bar": "missed, with an error in a change of 21% (23% among films), against a bar of 11% and 64% for predicting no change", "least_change_taken_as_resolved": "26%"}, "refractive index": {"bar": "missed, with an error in a change of 4.1% among films, against a bar of 3.5% and 19% for predicting no change", "least_change_taken_as_resolved": "7%"}, "dielectric constant κ": {"bar": "missed, with an error in a change of 37% (45% among films), against a bar of 15% and 90% for predicting no change", "least_change_taken_as_resolved": "45%"}, "Tauc gap": {"bar": "missed, with an error in a change of 23%, against a bar of 9% and 39% for predicting no change", "least_change_taken_as_resolved": "26%"}, "mean bond length": {"bar": "missed, with an error in a change of 2.7% among films, against a bar of 2% and 22% for predicting no change", "least_change_taken_as_resolved": "4%"}, "mean coordination number": {"bar": "missed, with an error in a change of 13% (15% among films), against a bar of 10% and 69% for predicting no change", "least_change_taken_as_resolved": "17%"}}}, "atoms_in_the_cell": {"N": 42, "O": 18, "Si": 39, "Y": 2}, "density_g_per_cm3": 3.032, "youngs_modulus_gpa": 183.052, "mean_coordination": 4.195, "mean_bond_length_angstrom": 1.768, "formation_energy_ev_per_atom": -1.577, "static_dielectric_constant": 8.73, "refractive_index": 1.915, "tauc_gap_ev": 4.788, "bulk_modulus_gpa": 130.984, "shear_modulus_gpa": 72.234, "electronic_dielectric_constant": 3.571, "hse06_gap_between_levels_at_gamma_ev": 3.883, "failures": [], "structure_from_the_learned_potential": {"cubic_cell_side_angstrom": 10.581, "positions_angstrom": {"N": [[3.187, 5.621, 2.673], [4.984, 3.418, 3.747], [10.419, 9.366, 2.882], [4.766, 6.164, 4.699], [7.255, 3.031, 2.285], [5.528, 9.982, 7.682], [10.039, 5.24, 6.16], [0.67, 2.875, 7.74], [1.164, 3.938, 10.176], [9.263, 2.405, 0.526], [9.011, 7.07, 2.371], [10.27, 4.669, 1.66], [4.51, 1.179, 5.686], [2.101, 9.668, 4.613], [9.763, 1.202, 5.99], [2.205, 6.483, 5.364], [5.555, 5.286, 2.188], [6.324, 7.683, 3.573], [8.772, 3.728, 8.612], [2.028, 9.31, 9.691], [4.367, 5.908, 7.442], [9.312, 0.893, 8.716], [0.241, 5.842, 8.359], [4.118, 8.876, 5.656], [0.974, 2.464, 2.1], [2.839, 1.581, 3.887], [7.399, 5.214, 4.415], [6.566, 9.976, 5.371], [5.519, 7.801, 9.2], [7.569, 9.506, 2.484], [4.841, 10.149, 3.18], [2.794, 0.131, 1.422], [4.267, 7.893, 1.525], [8.749, 6.234, 10.137], [2.481, 1.503, 9.559], [9.487, 3.366, 3.942], [7.129, 1.611, 7.243], [4.722, 10.161, 10.484], [6.499, 7.399, 6.463], [9.961, 8.708, 8.809], [0.429, 6.846, 0.201], [1.371, 8.077, 7.012]], "O": [[6.899, 5.552, 8.269], [3.396, 3.896, 5.731], [6.742, 7.326, 0.881], [3.243, 3.863, 8.588], [9.504, 9.991, 0.527], [8.265, 3.514, 6.179], [4.854, 5.576, 10.19], [7.173, 4.367, 0.122], [1.041, 7.066, 2.952], [6.999, 1.99, 9.977], [2.625, 6.246, 9.538], [1.02, 0.063, 7.531], [1.175, 4.545, 4.013], [10.192, 7.493, 5.033], [3.553, 2.987, 1.542], [9.22, 0.982, 2.837], [7.41, 9.7, 9.632], [7.459, 1.735, 4.544]], "Si": [[1.958, 2.904, 8.982], [5.912, 0.649, 6.554], [0.228, 3.769, 2.985], [10.521, 1.274, 7.511], [9.97, 7.095, 9.329], [3.677, 10.486, 4.606], [5.648, 8.896, 6.346], [9.115, 10.116, 2.099], [8.346, 2.263, 3.29], [5.845, 6.702, 7.887], [7.872, 4.967, 9.399], [1.053, 9.203, 8.306], [7.456, 7.789, 2.236], [8.865, 4.524, 5.099], [7.704, 2.909, 0.619], [8.243, 1.902, 5.973], [6.424, 4.235, 3.235], [2.981, 0.097, 10.151], [10.217, 7.806, 3.448], [9.646, 6.105, 1.076], [0.512, 6.686, 6.262], [10.155, 4.28, 7.683], [4.679, 6.63, 2.934], [8.993, 10.004, 9.525], [3.735, 5.501, 5.881], [1.932, 5.919, 3.707], [3.804, 5.31, 8.947], [0.075, 3.212, 0.704], [5.271, 7.084, 0.186], [1.208, 5.597, 9.843], [6.401, 6.56, 4.941], [5.809, 9.516, 9.279], [3.97, 2.582, 4.837], [4.165, 4.214, 2.422], [4.343, 9.758, 1.569], [6.346, 9.553, 3.74], [2.494, 8.413, 5.708], [8.022, 2.063, 8.704], [2.591, 1.778, 2.167]], "Y": [[0.559, 0.62, 4.272], [1.525, 8.664, 1.204]]}}, "structure_relaxed_by_dft": {"cubic_cell_side_angstrom": 10.558, "positions_angstrom": {"N": [[3.177, 5.624, 2.667], [4.927, 3.405, 3.743], [10.409, 9.331, 2.848], [4.751, 6.164, 4.704], [7.181, 2.981, 2.286], [5.554, 9.997, 7.676], [10.029, 5.291, 6.075], [0.622, 2.853, 7.65], [1.087, 3.935, 10.08], [9.197, 2.396, 0.57], [8.994, 7.036, 2.404], [10.275, 4.662, 1.638], [4.482, 1.189, 5.678], [2.126, 9.604, 4.552], [9.748, 1.022, 5.945], [2.211, 6.464, 5.368], [5.552, 5.272, 2.21], [6.356, 7.662, 3.602], [8.719, 3.734, 8.649], [2.036, 9.286, 9.697], [4.37, 5.882, 7.429], [9.271, 0.906, 8.673], [0.166, 5.877, 8.261], [4.133, 8.875, 5.652], [0.97, 2.445, 2.052], [2.833, 1.568, 3.859], [7.352, 5.12, 4.504], [6.578, 10.001, 5.364], [5.494, 7.804, 9.199], [7.557, 9.483, 2.453], [4.859, 10.14, 3.18], [2.798, 0.135, 1.426], [4.261, 7.898, 1.54], [8.713, 6.236, 10.139], [2.409, 1.522, 9.58], [9.475, 3.371, 3.878], [7.11, 1.692, 7.194], [4.721, 10.17, 10.471], [6.499, 7.404, 6.474], [9.939, 8.713, 8.764], [0.426, 6.838, 0.175], [1.425, 8.071, 7.018]], "O": [[6.878, 5.554, 8.275], [3.369, 3.888, 5.731], [6.715, 7.299, 0.893], [3.207, 3.837, 8.549], [9.511, 9.986, 0.507], [8.677, 3.413, 6.254], [4.794, 5.573, 10.187], [7.105, 4.354, 0.144], [1.019, 7.02, 2.984], [6.942, 1.968, 9.956], [2.573, 6.23, 9.43], [1.065, 0.068, 7.539], [1.218, 4.481, 3.998], [10.186, 7.578, 5.081], [3.534, 2.999, 1.521], [9.191, 0.953, 2.865], [7.401, 9.675, 9.64], [7.46, 1.865, 4.564]], "Si": [[1.896, 2.895, 8.914], [5.894, 0.693, 6.54], [0.257, 3.75, 2.95], [10.5, 1.228, 7.463], [9.909, 7.102, 9.294], [3.684, 10.461, 4.58], [5.662, 8.905, 6.34], [9.105, 10.091, 2.072], [8.339, 2.267, 3.246], [5.827, 6.702, 7.89], [7.835, 4.968, 9.421], [1.081, 9.18, 8.3], [7.448, 7.76, 2.238], [8.895, 4.509, 5.055], [7.629, 2.89, 0.628], [8.289, 1.822, 5.961], [6.382, 4.186, 3.263], [2.96, 0.117, 10.145], [10.193, 7.796, 3.483], [9.643, 6.101, 1.08], [0.508, 6.698, 6.324], [9.993, 4.202, 7.519], [4.674, 6.61, 2.944], [8.981, 9.997, 9.492], [3.718, 5.491, 5.877], [1.934, 5.885, 3.724], [3.778, 5.281, 8.918], [0.048, 3.198, 0.67], [5.239, 7.08, 0.197], [1.152, 5.587, 9.739], [6.388, 6.535, 4.97], [5.803, 9.515, 9.273], [3.924, 2.574, 4.832], [4.145, 4.218, 2.408], [4.352, 9.756, 1.574], [6.359, 9.538, 3.74], [2.518, 8.383, 5.693], [7.981, 2.086, 8.694], [2.582, 1.776, 2.136]], "Y": [[0.584, 0.582, 4.221], [1.579, 8.582, 1.23]]}}, "run_times": ["melt and quench on the learned potential PET-MAD-S 1.6 (with VASP's single points, to correct its pressure), 6 runs (101 atoms): 5,508 to 5,727 s each on 4 vCPUs (AMD EPYC).", "r²SCAN+rVV10 relaxation in VASP, 6 runs (101 atoms): 173 to 13,468 s each on 16 vCPUs (AMD EPYC, Intel Xeon).", "r²SCAN response to a field in VASP, 4 runs (101 atoms): 782 to 1,420 s each on 16 vCPUs (AMD EPYC).", "r²SCAN+rVV10 force constants in VASP, 4 runs (101 atoms): 385 to 915 s each on 16 vCPUs (AMD EPYC, Intel Xeon).", "r²SCAN+rVV10 elastic constants in VASP, 5 runs (101 atoms): 467 to 967 s each on 16 vCPUs (AMD EPYC, Intel Xeon).", "HSE06 levels in VASP, 4 runs (101 atoms): 80 to 133 s each on 16 vCPUs (AMD EPYC).", "r²SCAN optical spectrum in VASP, 4 runs (101 atoms): 314 to 758 s each on 16 vCPUs (AMD EPYC, Intel Xeon)."]}